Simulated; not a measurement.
{"material": "amorphous B₁O₁.₀₉N₀.₂₇ on 4H-SiC", "family": "amorphous insulators on GaN and silicon carbide", "design": {"channel": "4H-SiC", "host": "B", "guest": null, "share": 0.1, "nitrogen": 0.2}, "what": "one periodic stack of amorphous B₁O₁.₀₉N₀.₂₇ and 4H-SiC(0001), with two interfaces", "formula": "B55C120H24N17O69Si120", "method": "Quenched from the melt with the learned potential PET-MAD, and partly relaxed in r²SCAN with the channel's inner planes held. The barriers use this stack's line-up, HSE06 edges for the channel, and dielectric-dependent PBE0 edges for the vibrating glass. The channel is two mirrored halves, whose backs are capped with hydrogen and face each other across a gap.", "check_against_measurements": {"summary": "Barriers for holes were compared with 18 photoemission values from three groups, mostly of simple oxides on GaN. A change of insulator within one group's values was 0.63 eV off, against 1.03 eV for predicting no change, but among the metal oxides alone it was hardly better than predicting no change. Barriers for electrons failed the same check (1.6 eV off, no better than no change), and oxynitrides, the interface's own dipole and the other properties are unchecked.", "properties": {"barrier for holes": {"bar": "missed, with an error in a change of 0.63 eV, where 0.5 was allowed and predicting no change gives 1.03", "least_change_taken_as_resolved": "0.65 eV"}}, "failed": {"barrier for electrons": "an error in a change of 1.63 eV, against a bar of 0.50 and 1.60 for predicting no change"}}, "known_limit": "Against 12 measured cases on GaN and SiC, ten of this method's conduction edges were within about 0.8 eV, as often high as low. MgO's was about 3 eV too low, and that of an oxide of Al and Ti 1.5 eV too high. So a change in the barrier for electrons between insulators was no better than predicting none.", "caveats": ["By our own rule, a cell is partly crystallised if its cations' strongest Bragg peak is over half a perfect crystal's. Glassy ones have 0.15 to 0.4 of it, and some lie between.", "The hybrid's gaps of these glasses can miss those of real films by about 2 eV either way. Silica's is 9.9 eV against a measured 8.9 (Afanas'ev and Stesmans, 2000), and MgO's barriers on GaN are 2.3 eV for holes and 0.1 for electrons, against a measured 1.2 and 2.8 (Supardan and colleagues, 2019)."], "quench_ps": 13.8, "partly_crystallised": false, "strongest_bragg_peak_of_the_cations": 0.16, "barriers_ev": {"electrons": 2.792, "holes": 2.442}, "r2scan_gap_at_one_k_point_ev": 0.003, "largest_force_left_ev_angstrom": 0.072, "structure_from_learned_potential": {"lattice_angstrom": [[9.228, 5.328, 0.0], [-9.228, 5.328, 0.0], [0.0, 0.0, 47.018]], "sites_fractional": [["Si", 0.9989, 0.4929, 0.5827], ["Si", 0.1659, 0.8397, 0.5823], ["Si", 0.0016, 0.0053, 0.5829], ["Si", 0.1589, 0.3273, 0.5812], ["Si", 0.3325, 0.6731, 0.5835], ["Si", 0.3396, 0.1714, 0.5825], ["Si", 0.4918, 0.4932, 0.583], ["Si", 0.6587, 0.8387, 0.5838], ["Si", 0.4962, 0.0063, 0.5822], ["Si", 0.6621, 0.3294, 0.5833], ["Si", 0.8293, 0.6664, 0.5858], ["Si", 0.8255, 0.1604, 0.5816], ["C", 0.1627, 0.6671, 0.5705], ["C", 0.3306, 0.0021, 0.5681], ["C", 0.1689, 0.167, 0.569], ["C", 0.3274, 0.5005, 0.5701], ["C", 0.4955, 0.8365, 0.5689], ["C", 0.5021, 0.3367, 0.5677], ["C", 0.6613, 0.6672, 0.5723], ["C", 0.8307, 0.9968, 0.5693], ["C", 0.665, 0.1668, 0.5682], ["C", 0.8325, 0.5002, 0.5718], ["C", 0.9947, 0.8333, 0.5707], ["C", 0.9932, 0.3275, 0.568], ["Si", 0.1663, 0.6669, 0.5298], ["Si", 0.3331, 0.0006, 0.5289], ["Si", 0.1675, 0.1667, 0.5292], ["Si", 0.3324, 0.5002, 0.5297], ["Si", 0.4993, 0.834, 0.5293], ["Si", 0.5005, 0.3338, 0.5289], ["Si", 0.6659, 0.6668, 0.5305], ["Si", 0.8326, 0.999, 0.5294], ["Si", 0.6663, 0.1667, 0.5289], ["Si", 0.8329, 0.5001, 0.5303], ["Si", 0.9985, 0.8332, 0.5299], ["Si", 0.9983, 0.332, 0.5287], ["C", 0.1667, 0.5, 0.516], ["C", 0.3333, 0.8333, 0.516], ["C", 0.1667, 1.0, 0.516], ["C", 0.3333, 0.3333, 0.516], ["C", 0.5, 0.6667, 0.516], ["C", 0.5, 0.1667, 0.516], ["C", 0.6667, 0.5, 0.516], ["C", 0.8333, 0.8333, 0.516], ["C", 0.6667, 1.0, 0.516], ["C", 0.8333, 0.3333, 0.516], ["C", 0.0, 0.6667, 0.516], ["C", 0.0, 0.1667, 0.516], ["Si", 0.1667, 0.5, 0.4757], ["Si", 0.3333, 0.8333, 0.4757], ["Si", 0.1667, 1.0, 0.4757], ["Si", 0.3333, 0.3333, 0.4757], ["Si", 0.5, 0.6667, 0.4757], ["Si", 0.5, 0.1667, 0.4757], ["Si", 0.6667, 0.5, 0.4757], ["Si", 0.8333, 0.8333, 0.4757], ["Si", 0.6667, 1.0, 0.4757], ["Si", 0.8333, 0.3333, 0.4757], ["Si", 0.0, 0.6667, 0.4757], ["Si", 0.0, 0.1667, 0.4757], ["C", 0.1667, 0.6667, 0.4623], ["C", 0.3333, 0.0, 0.4623], ["C", 0.1667, 0.1667, 0.4623], ["C", 0.3333, 0.5, 0.4623], ["C", 0.5, 0.8333, 0.4623], ["C", 0.5, 0.3333, 0.4623], ["C", 0.6667, 0.6667, 0.4623], ["C", 0.8333, 0.0, 0.4623], ["C", 0.6667, 0.1667, 0.4623], ["C", 0.8333, 0.5, 0.4623], ["C", 0.0, 0.8333, 0.4623], ["C", 0.0, 0.3333, 0.4623], ["Si", 0.1667, 0.6667, 0.4222], ["Si", 0.3333, 0.0, 0.4222], ["Si", 0.1667, 0.1667, 0.4222], ["Si", 0.3333, 0.5, 0.4222], ["Si", 0.5, 0.8333, 0.4222], ["Si", 0.5, 0.3333, 0.4222], ["Si", 0.6667, 0.6667, 0.4222], ["Si", 0.8333, 0.0, 0.4222], ["Si", 0.6667, 0.1667, 0.4222], ["Si", 0.8333, 0.5, 0.4222], ["Si", 0.0, 0.8333, 0.4222], ["Si", 0.0, 0.3333, 0.4222], ["C", 1.0, 0.5, 0.4089], ["C", 0.1667, 0.8333, 0.4089], ["C", 0.0, 0.0, 0.4089], ["C", 0.1667, 0.3333, 0.4089], ["C", 0.3333, 0.6667, 0.4089], ["C", 0.3333, 0.1667, 0.4089], ["C", 0.5, 0.5, 0.4089], ["C", 0.6667, 0.8333, 0.4089], ["C", 0.5, 1.0, 0.4089], ["C", 0.6667, 0.3333, 0.4089], ["C", 0.8333, 0.6667, 0.4089], ["C", 0.8333, 0.1667, 0.4089], ["Si", 1.0, 0.5, 0.3686], ["Si", 0.1667, 0.8333, 0.3686], ["Si", 0.0, 0.0, 0.3686], ["Si", 0.1667, 0.3333, 0.3686], ["Si", 0.3333, 0.6667, 0.3686], ["Si", 0.3333, 0.1667, 0.3686], ["Si", 0.5, 0.5, 0.3686], ["Si", 0.6667, 0.8333, 0.3686], ["Si", 0.5, 1.0, 0.3686], ["Si", 0.6667, 0.3333, 0.3686], ["Si", 0.8333, 0.6667, 0.3686], ["Si", 0.8333, 0.1667, 0.3686], ["C", 0.1667, 0.6667, 0.3552], ["C", 0.3333, 0.0, 0.3552], ["C", 0.1667, 0.1667, 0.3552], ["C", 0.3333, 0.5, 0.3552], ["C", 0.5, 0.8333, 0.3552], ["C", 0.5, 0.3333, 0.3552], ["C", 0.6667, 0.6667, 0.3552], ["C", 0.8333, 0.0, 0.3552], ["C", 0.6667, 0.1667, 0.3552], ["C", 0.8333, 0.5, 0.3552], ["C", 0.0, 0.8333, 0.3552], ["C", 0.0, 0.3333, 0.3552], ["H", 0.1667, 0.6667, 0.3325], ["H", 0.3333, 0.0, 0.3325], ["H", 0.1667, 0.1667, 0.3325], ["H", 0.3333, 0.5, 0.3325], ["H", 0.5, 0.8333, 0.3325], ["H", 0.5, 0.3333, 0.3325], ["H", 0.6667, 0.6667, 0.3325], ["H", 0.8333, 0.0, 0.3325], ["H", 0.6667, 0.1667, 0.3325], ["H", 0.8333, 0.5, 0.3325], ["H", 0.0, 0.8333, 0.3325], ["H", 0.0, 0.3333, 0.3325], ["Si", 0.0103, 0.5031, 0.0006], ["Si", 0.1658, 0.8304, 0.0008], ["Si", 0.0045, 0.0081, 0.0002], ["Si", 0.1623, 0.3322, 0.0011], ["Si", 0.34, 0.6709, 0.0016], ["Si", 0.3332, 0.1643, 0.9992], ["Si", 0.4978, 0.4998, 0.9985], ["Si", 0.6654, 0.8444, 0.9978], ["Si", 0.4935, 0.9928, 0.9994], ["Si", 0.6719, 0.3407, 0.9995], ["Si", 0.8321, 0.6662, 0.0], ["Si", 0.8308, 0.1653, 0.0001], ["C", 0.1712, 0.6686, 0.0147], ["C", 0.3315, 0.9995, 0.0134], ["C", 0.1706, 0.17, 0.0138], ["C", 0.3308, 0.4984, 0.0138], ["C", 0.502, 0.8362, 0.0152], ["C", 0.5011, 0.3341, 0.0121], ["C", 0.6658, 0.671, 0.0116], ["C", 0.8352, 0.0021, 0.0132], ["C", 0.6633, 0.1672, 0.0116], ["C", 0.8396, 0.5033, 0.0135], ["C", 0.9988, 0.8362, 0.0124], ["C", 0.9961, 0.3321, 0.0141], ["Si", 0.1677, 0.667, 0.054], ["Si", 0.3332, 0.9998, 0.0534], ["Si", 0.1678, 0.1674, 0.0537], ["Si", 0.333, 0.4997, 0.0535], ["Si", 0.5007, 0.8338, 0.054], ["Si", 0.5, 0.3336, 0.0529], ["Si", 0.6662, 0.668, 0.0525], ["Si", 0.8332, 0.9997, 0.0533], ["Si", 0.6658, 0.1666, 0.0528], ["Si", 0.8346, 0.5005, 0.0535], ["Si", 0.9994, 0.8339, 0.0531], ["Si", 0.999, 0.3331, 0.0538], ["C", 0.1667, 0.5, 0.0668], ["C", 0.3333, 0.8333, 0.0668], ["C", 0.1667, 1.0, 0.0668], ["C", 0.3333, 0.3333, 0.0668], ["C", 0.5, 0.6667, 0.0668], ["C", 0.5, 0.1667, 0.0668], ["C", 0.6667, 0.5, 0.0668], ["C", 0.8333, 0.8333, 0.0668], ["C", 0.6667, 1.0, 0.0668], ["C", 0.8333, 0.3333, 0.0668], ["C", 0.0, 0.6667, 0.0668], ["C", 0.0, 0.1667, 0.0668], ["Si", 0.1667, 0.5, 0.1071], ["Si", 0.3333, 0.8333, 0.1071], ["Si", 0.1667, 1.0, 0.1071], ["Si", 0.3333, 0.3333, 0.1071], ["Si", 0.5, 0.6667, 0.1071], ["Si", 0.5, 0.1667, 0.1071], ["Si", 0.6667, 0.5, 0.1071], ["Si", 0.8333, 0.8333, 0.1071], ["Si", 0.6667, 1.0, 0.1071], ["Si", 0.8333, 0.3333, 0.1071], ["Si", 0.0, 0.6667, 0.1071], ["Si", 0.0, 0.1667, 0.1071], ["C", 0.1667, 0.6667, 0.1205], ["C", 0.3333, 0.0, 0.1205], ["C", 0.1667, 0.1667, 0.1205], ["C", 0.3333, 0.5, 0.1205], ["C", 0.5, 0.8333, 0.1205], ["C", 0.5, 0.3333, 0.1205], ["C", 0.6667, 0.6667, 0.1205], ["C", 0.8333, 0.0, 0.1205], ["C", 0.6667, 0.1667, 0.1205], ["C", 0.8333, 0.5, 0.1205], ["C", 0.0, 0.8333, 0.1205], ["C", 0.0, 0.3333, 0.1205], ["Si", 0.1667, 0.6667, 0.1607], ["Si", 0.3333, 0.0, 0.1607], ["Si", 0.1667, 0.1667, 0.1607], ["Si", 0.3333, 0.5, 0.1607], ["Si", 0.5, 0.8333, 0.1607], ["Si", 0.5, 0.3333, 0.1607], ["Si", 0.6667, 0.6667, 0.1607], ["Si", 0.8333, 0.0, 0.1607], ["Si", 0.6667, 0.1667, 0.1607], ["Si", 0.8333, 0.5, 0.1607], ["Si", 0.0, 0.8333, 0.1607], ["Si", 0.0, 0.3333, 0.1607], ["C", 1.0, 0.5, 0.1739], ["C", 0.1667, 0.8333, 0.1739], ["C", 0.0, 0.0, 0.1739], ["C", 0.1667, 0.3333, 0.1739], ["C", 0.3333, 0.6667, 0.1739], ["C", 0.3333, 0.1667, 0.1739], ["C", 0.5, 0.5, 0.1739], ["C", 0.6667, 0.8333, 0.1739], ["C", 0.5, 1.0, 0.1739], ["C", 0.6667, 0.3333, 0.1739], ["C", 0.8333, 0.6667, 0.1739], ["C", 0.8333, 0.1667, 0.1739], ["Si", 1.0, 0.5, 0.2142], ["Si", 0.1667, 0.8333, 0.2142], ["Si", 0.0, 0.0, 0.2142], ["Si", 0.1667, 0.3333, 0.2142], ["Si", 0.3333, 0.6667, 0.2142], ["Si", 0.3333, 0.1667, 0.2142], ["Si", 0.5, 0.5, 0.2142], ["Si", 0.6667, 0.8333, 0.2142], ["Si", 0.5, 1.0, 0.2142], ["Si", 0.6667, 0.3333, 0.2142], ["Si", 0.8333, 0.6667, 0.2142], ["Si", 0.8333, 0.1667, 0.2142], ["C", 0.1667, 0.6667, 0.2276], ["C", 0.3333, 0.0, 0.2276], ["C", 0.1667, 0.1667, 0.2276], ["C", 0.3333, 0.5, 0.2276], ["C", 0.5, 0.8333, 0.2276], ["C", 0.5, 0.3333, 0.2276], ["C", 0.6667, 0.6667, 0.2276], ["C", 0.8333, 0.0, 0.2276], ["C", 0.6667, 0.1667, 0.2276], ["C", 0.8333, 0.5, 0.2276], ["C", 0.0, 0.8333, 0.2276], ["C", 0.0, 0.3333, 0.2276], ["H", 0.1667, 0.6667, 0.2504], ["H", 0.3333, 0.0, 0.2504], ["H", 0.1667, 0.1667, 0.2504], ["H", 0.3333, 0.5, 0.2504], ["H", 0.5, 0.8333, 0.2504], ["H", 0.5, 0.3333, 0.2504], ["H", 0.6667, 0.6667, 0.2504], ["H", 0.8333, 0.0, 0.2504], ["H", 0.6667, 0.1667, 0.2504], ["H", 0.8333, 0.5, 0.2504], ["H", 0.0, 0.8333, 0.2504], ["H", 0.0, 0.3333, 0.2504], ["O", 0.7502, 0.042, 0.9205], ["B", 0.0194, 0.6541, 0.7674], ["O", 0.2281, 0.3466, 0.8607], ["N", 0.6359, 0.8665, 0.6198], ["B", 0.313, 0.1124, 0.9364], ["O", 0.4764, 0.5045, 0.694], ["B", 0.4323, 0.592, 0.9598], ["B", 0.0908, 0.7989, 0.7224], ["B", 0.7254, 0.2918, 0.7271], ["O", 0.8319, 0.6655, 0.6207], ["O", 0.4975, 0.3614, 0.7797], ["O", 0.0822, 0.125, 0.7348], ["O", 0.6443, 0.303, 0.6172], ["N", 0.3509, 0.7016, 0.6198], ["B", 0.3909, 0.2925, 0.7599], ["B", 0.1439, 0.3825, 0.8441], ["B", 0.4023, 0.3302, 0.6309], ["O", 0.4345, 0.0094, 0.8654], ["O", 0.4683, 0.9578, 0.9656], ["B", 0.514, 0.765, 0.8246], ["N", 0.5875, 0.325, 0.8872], ["O", 0.3359, 0.0604, 0.8214], ["O", 0.1614, 0.517, 0.847], ["O", 0.2482, 0.2905, 0.7013], ["B", 0.4587, 0.1747, 0.7233], ["O", 0.9623, 0.0676, 0.799], ["B", 0.6126, 0.6098, 0.6857], ["B", 0.0209, 0.2566, 0.9099], ["B", 0.6073, 0.7632, 0.7241], ["O", 0.642, 0.5655, 0.807], ["O", 0.4163, 0.6611, 0.842], ["B", 0.3143, 0.4726, 0.7661], ["B", 0.2141, 0.8654, 0.6427], ["O", 0.65, 0.7851, 0.8219], ["B", 0.4724, 0.7833, 0.6895], ["B", 0.5221, 0.4909, 0.7907], ["O", 0.1868, 0.5015, 0.652], ["N", 0.378, 0.1965, 0.6178], ["N", 0.487, 0.5066, 0.9623], ["O", 0.0585, 0.3765, 0.7289], ["O", 0.4804, 0.7653, 0.7168], ["O", 0.7686, 0.5141, 0.9224], ["O", 0.1039, 0.8933, 0.8091], ["B", 0.3635, 0.3766, 0.6841], ["O", 0.0041, 0.5243, 0.759], ["B", 0.0801, 0.4069, 0.9501], ["O", 0.5161, 0.1669, 0.6584], ["O", 0.4308, 0.5438, 0.7845], ["O", 0.9206, 0.66, 0.6676], ["B", 0.0567, 0.6892, 0.6747], ["B", 0.1932, 0.0228, 0.8213], ["B", 0.4913, 0.8434, 0.9519], ["B", 0.8335, 0.0157, 0.7855], ["O", 0.9259, 0.2074, 0.8875], ["O", 0.6563, 0.8158, 0.7503], ["B", 0.1746, 0.8422, 0.9368], ["N", 0.2929, 0.3433, 0.7526], ["O", 0.3772, 0.2243, 0.9181], ["B", 0.5843, 0.0824, 0.8605], ["O", 0.0214, 0.1687, 0.6592], ["B", 0.0962, 0.48, 0.7499], ["N", 0.1693, 0.7202, 0.6535], ["B", 0.7132, 0.703, 0.8174], ["O", 0.3605, 0.3215, 0.6584], ["O", 0.8108, 0.133, 0.6164], ["O", 0.6894, 0.3745, 0.9648], ["N", 0.0489, 0.5122, 0.9638], ["O", 0.8239, 0.1527, 0.965], ["O", 0.4803, 0.8578, 0.8107], ["B", 0.8126, 0.6445, 0.6496], ["O", 0.1175, 0.7052, 0.9233], ["O", 0.0231, 0.0421, 0.9655], ["O", 0.589, 0.1515, 0.8347], ["O", 0.0118, 0.0346, 0.6177], ["O", 0.0906, 0.7749, 0.751], ["B", 0.2453, 0.2302, 0.8541], ["O", 0.1739, 0.8744, 0.6159], ["N", 0.653, 0.885, 0.9623], ["O", 0.2711, 0.9761, 0.6611], ["O", 0.677, 0.7241, 0.7048], ["B", 0.8003, 0.8988, 0.7584], ["O", 0.0583, 0.3887, 0.9212], ["O", 0.466, 0.4643, 0.6174], ["B", 0.5697, 0.9742, 0.7948], ["O", 0.7473, 0.2213, 0.7497], ["B", 0.7452, 0.0247, 0.9494], ["N", 0.1254, 0.3047, 0.6173], ["B", 0.6734, 0.1237, 0.77], ["O", 0.8223, 0.639, 0.9652], ["B", 0.6782, 0.4166, 0.905], ["B", 0.7556, 0.5081, 0.9519], ["B", 0.8939, 0.1255, 0.6728], ["B", 0.073, 0.1726, 0.9516], ["O", 0.6865, 0.0678, 0.8734], ["B", 0.3795, 0.7769, 0.8999], ["B", 0.2372, 0.6456, 0.6433], ["O", 0.2371, 0.9744, 0.9251], ["B", 0.0523, 0.1604, 0.8187], ["B", 0.0973, 0.6535, 0.9513], ["N", 0.3819, 0.6847, 0.9654], ["N", 0.1251, 0.3143, 0.9649], ["B", 0.0538, 0.165, 0.6312], ["O", 0.9498, 0.6585, 0.7914], ["N", 0.7265, 0.0571, 0.7902], ["O", 0.4939, 0.0369, 0.6159], ["N", 0.4766, 0.7969, 0.663], ["B", 0.1059, 0.4196, 0.6297], ["O", 0.0515, 0.2866, 0.8244], ["O", 0.0932, 0.7046, 0.703], ["B", 0.435, 0.2528, 0.8912], ["O", 0.2931, 0.7124, 0.8781], ["B", 0.5087, 0.1732, 0.6279], ["O", 0.0566, 0.1631, 0.9226], ["O", 0.2277, 0.5323, 0.763], ["O", 0.8586, 0.7714, 0.8222], ["O", 0.5254, 0.0469, 0.7759], ["O", 0.0928, 0.9232, 0.7142], ["B", 0.491, 0.789, 0.6334], ["B", 0.2907, 0.6317, 0.8556], ["N", 0.459, 0.8276, 0.9215], ["O", 0.373, 0.1742, 0.7449], ["B", 0.4389, 0.0766, 0.8393], ["B", 0.2019, 0.2552, 0.7284], ["O", 0.68, 0.6053, 0.6616], ["O", 0.7645, 0.0241, 0.6612], ["O", 0.8998, 0.1823, 0.6991], ["O", 0.3458, 0.2122, 0.8678], ["B", 0.7368, 0.0078, 0.6326], ["O", 0.0204, 0.4684, 0.6167], ["B", 0.7858, 0.1052, 0.8946], ["B", 0.9701, 0.7744, 0.8075], ["B", 0.4, 0.0742, 0.6736], ["N", 0.1455, 0.7916, 0.9658], ["B", 0.0294, 0.9817, 0.7307], ["O", 0.3999, 0.0716, 0.7031], ["O", 0.5997, 0.288, 0.7216], ["N", 0.1578, 0.131, 0.8318], ["B", 0.9357, 0.3088, 0.7125], ["O", 0.3208, 0.1447, 0.9648], ["O", 0.8986, 0.8848, 0.7425], ["O", 0.843, 0.3638, 0.7098]]}, "structure_after_r2scan": {"lattice_angstrom": [[9.228, 5.328, 0.0], [-9.228, 5.328, 0.0], [0.0, 0.0, 47.018]], "sites_fractional": [["Si", 0.0042, 0.4943, 0.5829], ["Si", 0.1682, 0.8383, 0.5824], ["Si", 0.0037, 0.0045, 0.5828], ["Si", 0.1614, 0.3281, 0.5812], ["Si", 0.3376, 0.6739, 0.5839], ["Si", 0.339, 0.1685, 0.5817], ["Si", 0.4952, 0.4953, 0.5829], ["Si", 0.6635, 0.8392, 0.584], ["Si", 0.5, 0.006, 0.582], ["Si", 0.6674, 0.3303, 0.5826], ["Si", 0.8343, 0.6657, 0.5858], ["Si", 0.8287, 0.1607, 0.5819], ["C", 0.167, 0.6681, 0.5706], ["C", 0.3332, 0.0011, 0.5681], ["C", 0.1708, 0.1672, 0.5688], ["C", 0.3306, 0.5009, 0.5702], ["C", 0.4997, 0.8371, 0.569], ["C", 0.5053, 0.3375, 0.5679], ["C", 0.6655, 0.6672, 0.5725], ["C", 0.834, 0.9977, 0.5693], ["C", 0.668, 0.1669, 0.5681], ["C", 0.8365, 0.5003, 0.5717], ["C", 0.9976, 0.8332, 0.5708], ["C", 0.9955, 0.3279, 0.5681], ["Si", 0.1671, 0.6671, 0.5299], ["Si", 0.3334, 0.0002, 0.5288], ["Si", 0.1676, 0.1666, 0.529], ["Si", 0.3328, 0.5005, 0.5297], ["Si", 0.4998, 0.8341, 0.5294], ["Si", 0.5001, 0.3332, 0.5286], ["Si", 0.6666, 0.667, 0.5305], ["Si", 0.8331, 0.9991, 0.5293], ["Si", 0.6671, 0.1667, 0.5289], ["Si", 0.834, 0.5, 0.5302], ["Si", 0.9989, 0.8331, 0.5299], ["Si", 0.9985, 0.3321, 0.5288], ["C", 0.1667, 0.5, 0.516], ["C", 0.3333, 0.8333, 0.516], ["C", 0.1667, 1.0, 0.516], ["C", 0.3333, 0.3333, 0.516], ["C", 0.5, 0.6667, 0.516], ["C", 0.5, 0.1667, 0.516], ["C", 0.6667, 0.5, 0.516], ["C", 0.8333, 0.8333, 0.516], ["C", 0.6667, 1.0, 0.516], ["C", 0.8333, 0.3333, 0.516], ["C", 0.0, 0.6667, 0.516], ["C", 0.0, 0.1667, 0.516], ["Si", 0.1667, 0.5, 0.4757], ["Si", 0.3333, 0.8333, 0.4757], ["Si", 0.1667, 1.0, 0.4757], ["Si", 0.3333, 0.3333, 0.4757], ["Si", 0.5, 0.6667, 0.4757], ["Si", 0.5, 0.1667, 0.4757], ["Si", 0.6667, 0.5, 0.4757], ["Si", 0.8333, 0.8333, 0.4757], ["Si", 0.6667, 1.0, 0.4757], ["Si", 0.8333, 0.3333, 0.4757], ["Si", 0.0, 0.6667, 0.4757], ["Si", 0.0, 0.1667, 0.4757], ["C", 0.1667, 0.6667, 0.4623], ["C", 0.3333, 0.0, 0.4623], ["C", 0.1667, 0.1667, 0.4623], ["C", 0.3333, 0.5, 0.4623], ["C", 0.5, 0.8333, 0.4623], ["C", 0.5, 0.3333, 0.4623], ["C", 0.6667, 0.6667, 0.4623], ["C", 0.8333, 0.0, 0.4623], ["C", 0.6667, 0.1667, 0.4623], ["C", 0.8333, 0.5, 0.4623], ["C", 0.0, 0.8333, 0.4623], ["C", 0.0, 0.3333, 0.4623], ["Si", 0.1667, 0.6667, 0.4222], ["Si", 0.3333, 0.0, 0.4222], ["Si", 0.1667, 0.1667, 0.4222], ["Si", 0.3333, 0.5, 0.4222], ["Si", 0.5, 0.8333, 0.4222], ["Si", 0.5, 0.3333, 0.4222], ["Si", 0.6667, 0.6667, 0.4222], ["Si", 0.8333, 0.0, 0.4222], ["Si", 0.6667, 0.1667, 0.4222], ["Si", 0.8333, 0.5, 0.4222], ["Si", 0.0, 0.8333, 0.4222], ["Si", 0.0, 0.3333, 0.4222], ["C", 1.0, 0.5, 0.4089], ["C", 0.1667, 0.8333, 0.4089], ["C", 0.0, 0.0, 0.4089], ["C", 0.1667, 0.3333, 0.4089], ["C", 0.3333, 0.6667, 0.4089], ["C", 0.3333, 0.1667, 0.4089], ["C", 0.5, 0.5, 0.4089], ["C", 0.6667, 0.8333, 0.4089], ["C", 0.5, 1.0, 0.4089], ["C", 0.6667, 0.3333, 0.4089], ["C", 0.8333, 0.6667, 0.4089], ["C", 0.8333, 0.1667, 0.4089], ["Si", 1.0, 0.5, 0.3686], ["Si", 0.1667, 0.8333, 0.3686], ["Si", 0.0, 0.0, 0.3686], ["Si", 0.1667, 0.3333, 0.3686], ["Si", 0.3333, 0.6667, 0.3686], ["Si", 0.3333, 0.1667, 0.3686], ["Si", 0.5, 0.5, 0.3686], ["Si", 0.6667, 0.8333, 0.3686], ["Si", 0.5, 1.0, 0.3686], ["Si", 0.6667, 0.3333, 0.3686], ["Si", 0.8333, 0.6667, 0.3686], ["Si", 0.8333, 0.1667, 0.3686], ["C", 0.1667, 0.6667, 0.3552], ["C", 0.3333, 0.0, 0.3552], ["C", 0.1667, 0.1667, 0.3552], ["C", 0.3333, 0.5, 0.3552], ["C", 0.5, 0.8333, 0.3552], ["C", 0.5, 0.3333, 0.3552], ["C", 0.6667, 0.6667, 0.3552], ["C", 0.8333, 0.0, 0.3552], ["C", 0.6667, 0.1667, 0.3552], ["C", 0.8333, 0.5, 0.3552], ["C", 0.0, 0.8333, 0.3552], ["C", 0.0, 0.3333, 0.3552], ["H", 0.1667, 0.6667, 0.3325], ["H", 0.3333, 0.0, 0.3325], ["H", 0.1667, 0.1667, 0.3325], ["H", 0.3333, 0.5, 0.3325], ["H", 0.5, 0.8333, 0.3325], ["H", 0.5, 0.3333, 0.3325], ["H", 0.6667, 0.6667, 0.3325], ["H", 0.8333, 0.0, 0.3325], ["H", 0.6667, 0.1667, 0.3325], ["H", 0.8333, 0.5, 0.3325], ["H", 0.0, 0.8333, 0.3325], ["H", 0.0, 0.3333, 0.3325], ["Si", 0.0093, 0.5007, 0.0004], ["Si", 0.1651, 0.8288, 0.0006], ["Si", 0.0042, 0.0064, 0.0002], ["Si", 0.1618, 0.3305, 0.0011], ["Si", 0.339, 0.6691, 0.0017], ["Si", 0.3323, 0.1622, 0.9996], ["Si", 0.4972, 0.4979, 0.9987], ["Si", 0.6661, 0.8415, 0.9986], ["Si", 0.4939, 0.9923, 0.9997], ["Si", 0.6708, 0.3389, 0.9994], ["Si", 0.8315, 0.6637, 0.9998], ["Si", 0.8301, 0.1635, 1.0], ["C", 0.1703, 0.6667, 0.0146], ["C", 0.3311, 0.9974, 0.0135], ["C", 0.1703, 0.1683, 0.0139], ["C", 0.3306, 0.4969, 0.0137], ["C", 0.5015, 0.8347, 0.0153], ["C", 0.5003, 0.3321, 0.0121], ["C", 0.6657, 0.6686, 0.0118], ["C", 0.8351, 0.0007, 0.0134], ["C", 0.6632, 0.166, 0.0115], ["C", 0.8388, 0.5013, 0.0134], ["C", 0.9979, 0.8341, 0.0121], ["C", 0.9955, 0.3301, 0.014], ["Si", 0.1676, 0.6667, 0.054], ["Si", 0.3331, 0.9993, 0.0534], ["Si", 0.1677, 0.1672, 0.0537], ["Si", 0.3327, 0.4994, 0.0536], ["Si", 0.5005, 0.8336, 0.0542], ["Si", 0.4998, 0.3332, 0.0529], ["Si", 0.6664, 0.6676, 0.0527], ["Si", 0.8334, 0.9997, 0.0534], ["Si", 0.6658, 0.1666, 0.0528], ["Si", 0.8347, 0.5001, 0.0534], ["Si", 0.9992, 0.8335, 0.0531], ["Si", 0.9987, 0.3328, 0.0537], ["C", 0.1667, 0.5, 0.0668], ["C", 0.3333, 0.8333, 0.0668], ["C", 0.1667, 1.0, 0.0668], ["C", 0.3333, 0.3333, 0.0668], ["C", 0.5, 0.6667, 0.0668], ["C", 0.5, 0.1667, 0.0668], ["C", 0.6667, 0.5, 0.0668], ["C", 0.8333, 0.8333, 0.0668], ["C", 0.6667, 1.0, 0.0668], ["C", 0.8333, 0.3333, 0.0668], ["C", 0.0, 0.6667, 0.0668], ["C", 0.0, 0.1667, 0.0668], ["Si", 0.1667, 0.5, 0.1071], ["Si", 0.3333, 0.8333, 0.1071], ["Si", 0.1667, 1.0, 0.1071], ["Si", 0.3333, 0.3333, 0.1071], ["Si", 0.5, 0.6667, 0.1071], ["Si", 0.5, 0.1667, 0.1071], ["Si", 0.6667, 0.5, 0.1071], ["Si", 0.8333, 0.8333, 0.1071], ["Si", 0.6667, 1.0, 0.1071], ["Si", 0.8333, 0.3333, 0.1071], ["Si", 0.0, 0.6667, 0.1071], ["Si", 0.0, 0.1667, 0.1071], ["C", 0.1667, 0.6667, 0.1205], ["C", 0.3333, 0.0, 0.1205], ["C", 0.1667, 0.1667, 0.1205], ["C", 0.3333, 0.5, 0.1205], ["C", 0.5, 0.8333, 0.1205], ["C", 0.5, 0.3333, 0.1205], ["C", 0.6667, 0.6667, 0.1205], ["C", 0.8333, 0.0, 0.1205], ["C", 0.6667, 0.1667, 0.1205], ["C", 0.8333, 0.5, 0.1205], ["C", 0.0, 0.8333, 0.1205], ["C", 0.0, 0.3333, 0.1205], ["Si", 0.1667, 0.6667, 0.1607], ["Si", 0.3333, 0.0, 0.1607], ["Si", 0.1667, 0.1667, 0.1607], ["Si", 0.3333, 0.5, 0.1607], ["Si", 0.5, 0.8333, 0.1607], ["Si", 0.5, 0.3333, 0.1607], ["Si", 0.6667, 0.6667, 0.1607], ["Si", 0.8333, 0.0, 0.1607], ["Si", 0.6667, 0.1667, 0.1607], ["Si", 0.8333, 0.5, 0.1607], ["Si", 0.0, 0.8333, 0.1607], ["Si", 0.0, 0.3333, 0.1607], ["C", 1.0, 0.5, 0.1739], ["C", 0.1667, 0.8333, 0.1739], ["C", 0.0, 0.0, 0.1739], ["C", 0.1667, 0.3333, 0.1739], ["C", 0.3333, 0.6667, 0.1739], ["C", 0.3333, 0.1667, 0.1739], ["C", 0.5, 0.5, 0.1739], ["C", 0.6667, 0.8333, 0.1739], ["C", 0.5, 1.0, 0.1739], ["C", 0.6667, 0.3333, 0.1739], ["C", 0.8333, 0.6667, 0.1739], ["C", 0.8333, 0.1667, 0.1739], ["Si", 1.0, 0.5, 0.2142], ["Si", 0.1667, 0.8333, 0.2142], ["Si", 0.0, 0.0, 0.2142], ["Si", 0.1667, 0.3333, 0.2142], ["Si", 0.3333, 0.6667, 0.2142], ["Si", 0.3333, 0.1667, 0.2142], ["Si", 0.5, 0.5, 0.2142], ["Si", 0.6667, 0.8333, 0.2142], ["Si", 0.5, 1.0, 0.2142], ["Si", 0.6667, 0.3333, 0.2142], ["Si", 0.8333, 0.6667, 0.2142], ["Si", 0.8333, 0.1667, 0.2142], ["C", 0.1667, 0.6667, 0.2276], ["C", 0.3333, 0.0, 0.2276], ["C", 0.1667, 0.1667, 0.2276], ["C", 0.3333, 0.5, 0.2276], ["C", 0.5, 0.8333, 0.2276], ["C", 0.5, 0.3333, 0.2276], ["C", 0.6667, 0.6667, 0.2276], ["C", 0.8333, 0.0, 0.2276], ["C", 0.6667, 0.1667, 0.2276], ["C", 0.8333, 0.5, 0.2276], ["C", 0.0, 0.8333, 0.2276], ["C", 0.0, 0.3333, 0.2276], ["H", 0.1667, 0.6667, 0.2504], ["H", 0.3333, 0.0, 0.2504], ["H", 0.1667, 0.1667, 0.2504], ["H", 0.3333, 0.5, 0.2504], ["H", 0.5, 0.8333, 0.2504], ["H", 0.5, 0.3333, 0.2504], ["H", 0.6667, 0.6667, 0.2504], ["H", 0.8333, 0.0, 0.2504], ["H", 0.6667, 0.1667, 0.2504], ["H", 0.8333, 0.5, 0.2504], ["H", 0.0, 0.8333, 0.2504], ["H", 0.0, 0.3333, 0.2504], ["O", 0.7578, 0.03, 0.9205], ["B", 0.0512, 0.6425, 0.7692], ["O", 0.2395, 0.3387, 0.8606], ["N", 0.6467, 0.8673, 0.6202], ["B", 0.327, 0.1068, 0.9375], ["O", 0.5002, 0.474, 0.6962], ["B", 0.4329, 0.5897, 0.9591], ["B", 0.1143, 0.7858, 0.7236], ["B", 0.7526, 0.2789, 0.7258], ["O", 0.8446, 0.6629, 0.6207], ["O", 0.5401, 0.3577, 0.7788], ["O", 0.1135, 0.1127, 0.7384], ["O", 0.6502, 0.3057, 0.6168], ["N", 0.3623, 0.7019, 0.6203], ["B", 0.4299, 0.2871, 0.7598], ["B", 0.1693, 0.379, 0.8412], ["B", 0.4088, 0.3353, 0.6311], ["O", 0.4533, 0.0027, 0.8645], ["O", 0.4708, 0.9558, 0.9657], ["B", 0.5446, 0.752, 0.8249], ["N", 0.5797, 0.3504, 0.8826], ["O", 0.3674, 0.0817, 0.8227], ["O", 0.1979, 0.5183, 0.8421], ["O", 0.2641, 0.272, 0.7029], ["B", 0.4885, 0.1672, 0.7218], ["O", 0.9846, 0.0558, 0.7978], ["B", 0.6322, 0.5815, 0.6865], ["B", 0.0258, 0.2495, 0.9096], ["B", 0.6302, 0.7351, 0.7246], ["O", 0.6798, 0.5572, 0.8075], ["O", 0.4552, 0.6629, 0.8453], ["B", 0.3411, 0.4548, 0.7694], ["B", 0.2247, 0.8658, 0.6425], ["O", 0.681, 0.7735, 0.8219], ["B", 0.4925, 0.7628, 0.6903], ["B", 0.5568, 0.4796, 0.7921], ["O", 0.1953, 0.5011, 0.6523], ["N", 0.3902, 0.2032, 0.6172], ["N", 0.4874, 0.5047, 0.9623], ["O", 0.0824, 0.3534, 0.7327], ["O", 0.5062, 0.7416, 0.7174], ["O", 0.7562, 0.5124, 0.9219], ["O", 0.143, 0.8852, 0.8128], ["B", 0.3766, 0.3591, 0.6856], ["O", 0.0335, 0.5118, 0.7608], ["B", 0.0783, 0.4009, 0.9498], ["O", 0.5284, 0.1716, 0.6581], ["O", 0.4549, 0.5223, 0.7888], ["O", 0.9385, 0.6624, 0.6676], ["B", 0.0726, 0.6867, 0.6751], ["B", 0.2186, 0.0211, 0.8234], ["B", 0.4933, 0.841, 0.9527], ["B", 0.8552, 0.9986, 0.785], ["O", 0.9322, 0.1934, 0.887], ["O", 0.6776, 0.7808, 0.7515], ["B", 0.1797, 0.8391, 0.9368], ["N", 0.3274, 0.3338, 0.754], ["O", 0.42, 0.2184, 0.9213], ["B", 0.601, 0.0588, 0.8589], ["O", 0.0348, 0.1668, 0.6593], ["B", 0.1214, 0.4601, 0.7533], ["N", 0.1871, 0.7247, 0.6543], ["B", 0.7481, 0.6944, 0.8179], ["O", 0.3612, 0.3205, 0.658], ["O", 0.8157, 0.1338, 0.6168], ["O", 0.6875, 0.3716, 0.9645], ["N", 0.0503, 0.5085, 0.9636], ["O", 0.8233, 0.1483, 0.9648], ["O", 0.5028, 0.8347, 0.8094], ["B", 0.8276, 0.6356, 0.6493], ["O", 0.1272, 0.7027, 0.923], ["O", 0.0216, 0.0396, 0.9656], ["O", 0.6147, 0.1329, 0.8334], ["O", 0.018, 0.0345, 0.6175], ["O", 0.117, 0.7616, 0.7521], ["B", 0.2468, 0.2141, 0.8567], ["O", 0.1775, 0.8716, 0.6161], ["N", 0.6534, 0.882, 0.9629], ["O", 0.2847, 0.9826, 0.6596], ["O", 0.6993, 0.6973, 0.705], ["B", 0.8205, 0.8749, 0.7582], ["O", 0.0525, 0.3788, 0.921], ["O", 0.4718, 0.4662, 0.6174], ["B", 0.5879, 0.9502, 0.793], ["O", 0.7634, 0.2039, 0.749], ["B", 0.7496, 0.0202, 0.9493], ["N", 0.1303, 0.3047, 0.6173], ["B", 0.6899, 0.1033, 0.7687], ["O", 0.819, 0.6351, 0.965], ["B", 0.6689, 0.4291, 0.9023], ["B", 0.7493, 0.5043, 0.9515], ["B", 0.9094, 0.1175, 0.674], ["B", 0.0784, 0.1706, 0.9516], ["O", 0.6948, 0.0335, 0.8726], ["B", 0.3853, 0.7642, 0.9001], ["B", 0.2506, 0.6461, 0.6438], ["O", 0.246, 0.9716, 0.9253], ["B", 0.0719, 0.151, 0.8179], ["B", 0.1003, 0.6494, 0.951], ["N", 0.384, 0.6835, 0.9653], ["N", 0.1267, 0.3119, 0.9648], ["B", 0.0616, 0.1653, 0.631], ["O", 0.9902, 0.6519, 0.7941], ["N", 0.7449, 0.0368, 0.7886], ["O", 0.5002, 0.0384, 0.6159], ["N", 0.4929, 0.7843, 0.6641], ["B", 0.1137, 0.4209, 0.63], ["O", 0.0775, 0.2821, 0.8215], ["O", 0.1035, 0.689, 0.7036], ["B", 0.4393, 0.2489, 0.8925], ["O", 0.3052, 0.6931, 0.8782], ["B", 0.5219, 0.175, 0.6278], ["O", 0.0695, 0.1625, 0.9225], ["O", 0.2506, 0.5104, 0.7672], ["O", 0.8935, 0.7665, 0.8232], ["O", 0.5416, 0.0219, 0.7745], ["O", 0.1244, 0.9149, 0.7161], ["B", 0.5034, 0.7841, 0.6342], ["B", 0.3199, 0.6251, 0.8547], ["N", 0.4618, 0.8234, 0.9221], ["O", 0.4118, 0.1697, 0.7445], ["B", 0.4659, 0.0749, 0.8385], ["B", 0.2294, 0.2435, 0.731], ["O", 0.6917, 0.5785, 0.6612], ["O", 0.7782, 0.0249, 0.6618], ["O", 0.9228, 0.1618, 0.7018], ["O", 0.32, 0.1794, 0.8753], ["B", 0.7471, 0.0081, 0.6331], ["O", 0.0313, 0.4732, 0.6168], ["B", 0.7953, 0.086, 0.8939], ["B", 0.0076, 0.7674, 0.8098], ["B", 0.4142, 0.0718, 0.673], ["N", 0.1455, 0.7874, 0.9656], ["B", 0.0588, 0.9717, 0.7322], ["O", 0.4194, 0.0615, 0.702], ["O", 0.63, 0.276, 0.7181], ["N", 0.1688, 0.1186, 0.8332], ["B", 0.9637, 0.2907, 0.715], ["O", 0.3153, 0.1368, 0.9655], ["O", 0.9224, 0.8724, 0.7418], ["O", 0.8777, 0.3524, 0.7107]]}, "definitions": "The barrier for holes is the channel's valence edge less the insulator's, and that for electrons is the insulator's conduction edge less the channel's. By our own rule, the glass's valence edge passes over one filled level for every 20 anions, which in oxides usually puts it 0.2 to 0.7 eV under the highest, and with nitrogen can put it further. Its conduction edge passes over up to as many empty levels that are spread over fewer than ten atoms.", "run_times": ["r²SCAN and HSE06 on the channel's crystal (8 atoms): 8 s on 16 vCPUs (Intel Xeon).", "melt, quench and vibrations of the glass with PET-MAD, 6 runs (137 atoms): 1,628 to 3,449 s each on 4 vCPUs (AMD EPYC, Intel Xeon).", "r²SCAN relaxation of the glass in the DFT code, 6 runs (137 atoms): 357 to 791 s each on 16 vCPUs (AMD EPYC, Intel Xeon).", "levels of the glass in the DFT code, once with HSE06 and twice with dielectric-dependent PBE0, 6 runs (137 atoms): 206 to 301 s each on 16 vCPUs (AMD EPYC).", "melt and quench of the insulator on the channel with PET-MAD, 10 runs (309 atoms): 656 to 1,966 s each on 16 vCPUs (AMD EPYC, Intel Xeon).", "r²SCAN relaxation of the stack in the DFT code, 10 runs (405 atoms): 210 to 506 s each on 16 vCPUs (Intel Xeon)."]}